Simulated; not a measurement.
{"formula": "C10H8N2O5", "space_group": "Ima2", "property": "orbital make-up of the electronic states", "method": {"name": "r²SCAN+rVV10, with Löwdin's projections of the states", "program": "our DFT code", "known_error": "In our tests on 61 crystals, our DFT code and VASP agreed within 0.05 eV on a centre and 1 point on a share nine times in ten, but another choice of orbitals often changes a share by 10 to 60% of itself, and typically moves a centre by 0.1 eV, or by 0.3 for an early metal's d and 0.7 for a metal's p."}, "notes": ["Our DFT code projects the states on free atoms' orbitals, made orthogonal by Löwdin's method, and our own script averages over energy, so counts and shares are approximate.", "A shell's centre is the mean energy of the middle 80% of its filled states, over all its element's atoms, and its marks are the means around their 10% and 90% points. Its count includes its share of the bonds, so a formally empty shell has one too.", "Energies are from the valence-band top, and states are counted down to −12 eV. A shell may have gaps between its marks, so its centre is a mean and needn't be a level. Weight in a distant band can pull a mark far out, and the centre too.", "The shares of the highest filled and the lowest empty state are means over any states that are degenerate with them. Those within 0.3 eV can differ, since a flatter band nearby can outweigh that state.", "The rest of the states lies in shells that aren't named, such as most elements' outer s, or in no orbital, as between the atoms."], "caution": "Some of these results are doubtful; see the notes after them.", "values": {"filled_shells": {"C 2p": {"electrons_per_atom": 2.3, "centre_eV": -6.13, "lower_mark_eV": -9.7, "upper_mark_eV": -2.4}, "H 1s": {"electrons_per_atom": 0.5, "centre_eV": -7.7, "lower_mark_eV": -11.1, "upper_mark_eV": -4.8}, "O 2p": {"electrons_per_atom": 4.7, "centre_eV": -4.53, "lower_mark_eV": -8.7, "upper_mark_eV": -1.1}, "N 2p": {"electrons_per_atom": 3.6, "centre_eV": -6.89, "lower_mark_eV": -11.0, "upper_mark_eV": -2.4}}, "shares_within_0.3_eV_of_the_valence_band_top_percent": {"O 2p": 68, "C 2p": 26, "N 2p": 1, "H 1s": 1, "the rest": 4}, "shares_within_0.3_eV_of_the_conduction_band_bottom_percent": {"C 2p": 65, "N 2p": 27, "O 2p": 4, "the rest": 3}, "shares_of_the_highest_filled_state_percent": {"O 2p": 67, "C 2p": 30, "the rest": 3}, "shares_of_the_lowest_empty_state_percent": {"C 2p": 65, "N 2p": 29, "O 2p": 3, "the rest": 3}}, "structure": {"cell": {"a": 5.959, "b": 9.065, "c": 17.509}, "sites": [["C", "4b", 0.25, 0.039, 0], ["C", "4b", 0.25, 0.1361, 0.0693], ["C", "4b", 0.25, 0.1694, 0.9535], ["C", "4b", 0.25, 0.2327, 0.518], ["C", "4b", 0.25, 0.5579, 0.2407], ["C", "4b", 0.25, 0.5735, 0.8444], ["C", "4b", 0.25, 0.6092, 0.166], ["C", "4b", 0.25, 0.6567, 0.3014], ["C", "4b", 0.25, 0.6937, 0.786], ["C", "4b", 0.25, 0.7403, 0.6537], ["H", "4b", 0.25, 0.0595, 0.7523], ["H", "4b", 0.25, 0.207, 0.3634], ["H", "4b", 0.25, 0.5336, 0.1179], ["H", "4b", 0.25, 0.5302, 0.9584], ["H", "4b", 0.25, 0.5355, 0.7], ["H", "4b", 0.25, 0.617, 0.3598], ["H", "4b", 0.25, 0.6899, 0.5973], ["H", "4b", 0.25, 0.7198, 0.9339], ["O", "4b", 0.25, 0.0565, 0.3208], ["O", "4b", 0.25, 0.0971, 0.5277], ["O", "4b", 0.25, 0.1194, 0.1392], ["O", "4b", 0.25, 0.1854, 0.8793], ["O", "4b", 0.25, 0.596, 0.488], ["N", "4b", 0.25, 0.6124, 0.917], ["N", "4b", 0.25, 0.6477, 0.713]], "relaxed_in": "r²SCAN+rVV10", "starting_structure": "a measured one from the Crystallography Open Database"}, "ground_state": {"method": "r²SCAN+rVV10", "program": "our DFT code", "energy_above_hull_meV_per_atom": 262, "magnetic_order": "none"}, "notes_on_the_results": {"notes": ["What a shell has below the lowest energy that is counted, as in the 2s bands of N, O and F, is left out, so its count can be short. That limit may run through a band here, so the marks and centres of H 1s and N 2p may depend on it.", "The remaining notes are on the crystal's structure and ground state.", "Its volume ends 6% smaller than in the measured structure from which it began. The calculation leaves out thermal and zero-point expansion.", "In our tests on crystals of molecules, so narrow a gap in r²SCAN+rVV10 was typically 25 to 40% narrower than HSE06's, which may itself be too narrow."]}, "run_times": {"this_property": ["Our DFT code, r²SCAN+rVV10 single point with density of states (50 atoms, 5×5×5 k-mesh, 10×10×10 k-mesh for the density of states): 3.0 min on 16 vCPUs (AMD EPYC)."]}}